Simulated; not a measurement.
{"formula": "Sc4MgC2Se", "space_group": "P-6m2", "property": "relaxed structure and formation energy", "method": {"name": "r²SCAN", "program": "dft", "known_error": "On alloys and other crystals with few anions or none in our tests, it missed measured formation enthalpies by 0.05 eV per atom and volumes by 1.5% on average."}, "notes": ["A learned potential took the relaxation's first steps, and DFT finished it. No distortion of lower symmetry was looked for, except any that an order of spins or orbitals brings, so the crystal may be unstable against one.", "In our tests the cohesive energies of 22 transition metals missed by 0.4 eV per atom on average, and a compound carries its elements' errors in proportion.", "The states at the Fermi level are averaged over about 0.1 eV.", "A label such as Sc1 counts that element's sites, in the structure's order.", "Our list of phases has no other structure of this formula, so none was compared."], "structure": {"cell": {"a": 3.424, "c": 14.283}, "sites": [["Sc", "2g", 0, 0, 0.3684], ["Sc", "2h", "1/3", "2/3", 0.1988], ["Mg", "1a", 0, 0, 0], ["C", "2i", "2/3", "1/3", 0.2815], ["Se", "1d", "1/3", "2/3", 0.5]], "relaxed_in": "r²SCAN", "before_relaxation": {"source": "a calculated one from the Open Quantum Materials Database", "space_group": "P-6m2", "cell": {"a": 3.425, "c": 14.319}, "sites": [["Sc", "2g", 0, 0, 0.3685], ["Sc", "2h", "1/3", "2/3", 0.1992], ["Mg", "1a", 0, 0, 0], ["C", "2i", "2/3", "1/3", 0.2803], ["Se", "1d", "1/3", "2/3", 0.5]]}}, "values": {"formation_energy_eV_per_atom": -0.894, "energy_above_hull_meV_per_atom": 29, "cohesive_energy_eV_per_atom": 5.34, "band_gap_eV": 0.0, "states_at_fermi_level_per_eV_per_atom": 0.26, "unenhanced_sommerfeld_coefficient_mJ_per_K2_per_mol_of_atoms": 0.61, "density_g_per_cm3": 3.52, "volume_Å3_per_atom": 18.13, "magnetic_order": "antiferromagnetic", "kind_of_order_is_decided_in_this_method": false, "net_moment_μB_per_formula_unit": 0.0, "dimensions_of_bonding": 3, "is_polar": false, "nearest_neighbours_Å": {"Sc–C": 2.3, "Sc–Se": 2.73, "Mg–Mg": 3.42}, "neighbours": {"Sc1": "3 C at 2.33 Å, 3 Se at 2.73 Å and 9 Sc (3 at 3.13 and 6 at 3.42 Å) [ScC₃Se₃ octahedron, angles 78 to 94°]", "Sc2": "3 C at 2.30 Å, 9 Sc (3 at 3.13 and 6 at 3.42 Å) and 3 Mg at 3.46 Å", "Mg": "6 Mg at 3.42 Å and 6 Sc at 3.46 Å [anticuboctahedron]", "C": "6 Sc (3 at 2.30 and 3 at 2.33 Å)", "Se": "6 Sc at 2.73 Å"}, "lowest_mixture_of_other_formulas": [{"formula": "Sc6C3Se2", "space_group": "C2/m", "share_of_atoms": 0.688, "formation_energy_eV_per_atom": -1.18, "structure_is_from": "Alexandria"}, {"formula": "Sc2Mg2C", "space_group": "R-3m", "share_of_atoms": 0.312, "formation_energy_eV_per_atom": -0.358, "structure_is_from": "Alexandria"}], "energy_above_that_mixture_meV_per_atom": 29}, "notes_on_the_results": {"notes": ["The hull is built from a list of measured and predicted phases of these elements, in the same method. Most of those were relaxed by a learned potential and then loosely by DFT, which in a few left the potential's cell as it was. Unlike the crystal, the competing phases and elements weren't searched for opposed orders of spins that no one atom holds, which could lower some of them.", "The formation energy is relative to hcp Sc (ferromagnetic in r²SCAN, unlike the real metal; the moments lower that metal by about 40 meV per Sc atom), hcp Mg, graphite and trigonal Se.", "The magnetic order is undecided, since the lowest states are too close to rank with confidence. Each spin is spread over several atoms or lies between them. The spin density's absolute value adds up to 1.02 μB per formula unit, and the moments within atomic spheres, without their signs, to 0.24. The state that counts as parallel spins has a net moment of 1.01 μB per formula unit. DFT often gives a metal weak moments that the real one lacks, so this one's may not be real.", "It has no gap, as the valence and conduction bands overlap, by at least 0.48 eV."]}, "run_times": {"relaxation_and_ground_state": ["The learned potential PET-MAD, first guess at the structure, which DFT may not use (8 atoms): 12 s on 4 vCPUs (AMD EPYC).", "r²SCAN single point, 17 runs: from 6 s (8 atoms, 432 k-points, light settings) to 6.9 min (16 atoms, 1,083 k-points, spin-polarised) on 4 vCPUs, summing to 39 min.", "r²SCAN relaxation (8 atoms, 363 k-points, spin-polarised, 6 steps): 31 s on 16 vCPUs (AMD EPYC).", "r²SCAN relaxation, 2 runs: 29 s (8 atoms, 363 k-points, 5 steps) and 10 min (16 atoms, 242 k-points, spin-polarised, 7 steps) on 4 vCPUs.", "r²SCAN single point with band energies, 2 runs (16 atoms, 392 k-points, spin-polarised): 3.1 min (bands at 8 k-points) and 11 min (bands at 104 k-points) on 4 vCPUs (Intel Xeon).", "r²SCAN single point with band energies (16 atoms, 392 k-points, bands at 274 k-points, spin-polarised): 96 s on 16 vCPUs (Intel Xeon).", "Together these used 4.9 vCPU-hours."]}}